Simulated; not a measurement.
{"formula": "Mg3ZnO4", "space_group": "P4/mmm", "property": "thermal expansion", "method": {"name": "the quasi-harmonic approximation to first order (Grüneisen's relation), by finite displacements in r²SCAN", "program": "The DFT code for the forces and stresses, with our own scripts for the phonons and their sums", "known_error": "In our test of r²SCAN on 31 insulators without moments, mostly simple and all bonded in three dimensions, the mean coefficient near 300 K was typically 9% from the measured one, and nine in ten were within 20%, while the seven whose axes were compared, all uniaxial, were typically 1 × 10⁻⁶/K off along an axis and 4 at worst, which a crystal that expands more may exceed."}, "notes": ["The phonons are frozen waves at 6 special wavevectors, in supercells of up to 32 atoms, with the crystal pulled and pushed by up to 0.8%.", "The modes and the stiffness are kept as at 0 K, so above 300 K a real crystal's coefficient usually rises further than these do.", "The full quasi-harmonic approximation, which lets the crystal soften as it swells and here, as a simplification, takes each frequency as a straight line in the strain, tends to overshoot in insulators.", "The listed modes are at the volume of 0 K, and their Grüneisen parameters are for pressure from all sides. A single mode's is less sure than a group's, above all at a low frequency.", "Left out are defects, melting and other changes of phase, and any anharmonicity beyond the modes' shift with strain.", "A mean coefficient is over the directions, and at one temperature unless a range is named. The bulk moduli are Reuss's bound. Those at 0 and 300 K are the static lattice's at those temperatures' volumes, so they have only the softening that comes from swelling. The modes are grouped by frequency, and their Grüneisen parameters are weighted by heat capacity. Those, the thermal pressures and any compliances are at the volume of 0 K with zero-point motion, and the mean coefficient is the thermal pressure over three times the modulus there.", "Wavevectors q are in the reciprocal axes of the conventional cell.", "The remaining notes are on the crystal's structure and ground state.", "The gap in r²SCAN is typically 20 to 30% too narrow, by our tests."], "structure": {"cell": {"a": 2.987, "c": 8.439}, "sites": [["Mg", "1a", 0, 0, 0], ["Mg", "2h", 0.5, 0.5, 0.2505], ["Zn", "1b", 0, 0, 0.5], ["O", "1c", 0.5, 0.5, 0], ["O", "1d", 0.5, 0.5, 0.5], ["O", "2g", 0, 0, 0.2476]], "relaxed_in": "r²SCAN", "starting_structure": "a calculated one from the Alexandria database"}, "values": {"mean_linear_expansion_at_300_K_1e-6_per_K": 11.2, "expansion_by_axis_at_300_K_1e-6_per_K": {"a": 11.3, "b": 11.3, "c": 11.2}, "thermal_pressure_by_axis_at_300_K_MPa_per_K": {"a": 5.6, "b": 5.6, "c": 5.6}, "compliances_at_0_K_per_TPa": {"S11 + S12": 3.3, "S13": -1.29, "S33": 4.55}, "mean_linear_expansion_by_temperature_1e-6_per_K": {"100 K": 3.3, "200 K": 8.7, "300 K": 11.2, "400 K": 12.4, "500 K": 13.1, "700 K": 13.6, "1000 K": 14.0, "1300 K": 14.1}, "mean_linear_expansion_from_300_to_1000_K_1e-6_per_K": 13.3, "fully_quasi_harmonic_expansion_at_300_K_1e-6_per_K": 11.8, "mean_gruneisen_parameter_at_300_K": 1.67, "mean_frequency_by_third_of_the_modes_cm-1": {"lowest": 220, "middle": 365, "highest": 498}, "gruneisen_parameter_by_third_of_the_modes": {"lowest": 1.6, "middle": 1.9, "highest": 1.4}, "part_of_mean_expansion_by_third_of_the_modes_1e-6_per_K": {"lowest": 4.3, "middle": 4.3, "highest": 2.6}, "thermal_pressure_at_300_K_MPa_per_K": 5.6, "zero_point_swelling_percent_of_volume": 1.07, "volume_at_300_K_Å3_per_atom": 9.56, "density_at_300_K_g_per_cm3": 4.39, "static_bulk_modulus_GPa": 173, "bulk_modulus_at_0_K_GPa": 167, "bulk_modulus_at_300_K_GPa": 164, "heat_capacity_at_constant_pressure_at_300_K_J_per_K_mol_atoms": 19.6, "specific_heat_at_300_K_J_per_g_K": 0.776, "calculated_wavevectors": [{"at": "q = (0, 0, 1/4)", "percent_of_zone": 6.2, "modes_as_cm-1_and_gruneisen_parameter": [[53, 0.3], [53, 0.3], [78, 2.4], [137, 0.7], [137, 0.7], [206, 0.78], [206, 0.78], [216, 2.19], [265, 0.8], [265, 0.8], [311, 1.96], [336, 2.54], [336, 2.54], [383, 2.45], [383, 2.45], [387, 2.0], [403, 2.3], [403, 2.3], [422, 2.15], [422, 2.15], [513, 1.29], [567, 0.86], [628, 0.95], [684, 1.07]]}, {"at": "q = (1/4, 0, 1/4)", "percent_of_zone": 25.0, "modes_as_cm-1_and_gruneisen_parameter": [[114, 2.4], [133, 1.4], [162, 2.0], [173, 1.99], [220, 1.62], [224, 1.59], [253, 1.64], [269, 1.41], [294, 1.74], [311, 2.59], [333, 1.39], [356, 1.98], [368, 2.33], [371, 1.97], [378, 2.26], [384, 2.19], [394, 2.1], [400, 1.52], [415, 1.2], [456, 1.55], [513, 1.33], [565, 1.07], [620, 1.1], [651, 1.04]]}, {"at": "q = (1/2, 0, 1/4)", "percent_of_zone": 12.5, "modes_as_cm-1_and_gruneisen_parameter": [[144, 2.6], [159, 1.9], [215, 1.92], [242, 3.24], [256, 2.38], [258, 2.34], [279, 2.52], [281, 1.27], [282, 1.53], [333, 2.45], [342, 2.02], [347, 1.92], [350, 1.43], [356, 1.92], [359, 1.74], [400, 1.87], [420, 1.9], [438, 1.55], [470, 1.11], [497, 0.99], [551, 1.15], [572, 1.19], [572, 1.0], [579, 1.04]]}, {"at": "q = (1/4, 1/4, 1/4)", "percent_of_zone": 25.0, "modes_as_cm-1_and_gruneisen_parameter": [[150, 1.0], [150, 1.6], [182, 2.37], [231, 1.58], [251, 0.76], [265, 2.11], [309, 1.0], [311, 2.11], [329, 1.87], [338, 2.13], [352, 1.36], [363, 1.57], [379, 1.69], [384, 2.32], [387, 1.91], [399, 1.71], [412, 1.73], [416, 2.14], [449, 1.78], [477, 1.52], [489, 1.4], [537, 1.09], [578, 1.05], [605, 0.93]]}, {"at": "q = (1/2, 1/4, 1/4)", "percent_of_zone": 25.0, "modes_as_cm-1_and_gruneisen_parameter": [[161, 1.6], [164, 1.7], [200, 1.55], [269, 1.23], [292, 1.35], [302, 1.49], [304, 1.3], [316, 1.69], [332, 1.72], [358, 2.27], [371, 2.09], [384, 1.89], [392, 1.71], [404, 2.19], [413, 2.11], [415, 2.11], [427, 1.97], [432, 1.75], [439, 1.05], [451, 0.77], [528, 1.21], [535, 1.27], [540, 0.99], [548, 1.05]]}, {"at": "q = (1/2, 1/2, 1/4)", "percent_of_zone": 6.2, "modes_as_cm-1_and_gruneisen_parameter": [[166, 1.3], [181, 1.17], [181, 1.17], [280, 0.78], [316, 1.03], [316, 1.03], [320, 1.42], [321, 1.13], [365, 1.4], [365, 1.4], [397, 1.73], [397, 1.73], [418, 2.11], [418, 2.11], [420, 1.69], [425, 1.86], [429, 1.91], [436, 1.93], [455, 1.72], [455, 1.72], [496, 1.37], [496, 1.37], [529, 1.12], [529, 1.12]]}]}, "ground_state": {"method": "r²SCAN", "program": "dft", "energy_above_hull_meV_per_atom": 24, "magnetic_order": "none"}, "notes_on_the_results": {"notes": ["As a check, a set that samples the zone more coarsely (2 special wavevectors, in supercells of up to 32 atoms) gives a mean coefficient of 11.3 × 10⁻⁶/K and a mean Grüneisen parameter of 1.68, both at 300 K. Along an axis the two sets' coefficients differ by up to 0.2 × 10⁻⁶/K. Both sets were chosen by the learned potentials PET-OMAD and PET-MAD, which give 13.1 and 12.0 × 10⁻⁶/K for the mean coefficient at 300 K, on structures that the potentials relaxed and DFT didn't.", "In the coarser set of wavevectors, the Grüneisen parameters of the groups of modes differ by up to 0.05, and their mean frequencies by up to 1%.", "No mode at these wavevectors has a negative Grüneisen parameter.", "In DFT the crystal has no imaginary mode at the wavevectors that were calculated for these numbers, near the volume that zero-point motion gives it. It is stable throughout the zone in the learned potentials PET-OMAD, PET-MAD and PET-OMat, on structures that the potentials relaxed and DFT didn't.", "A separate calculation of its harmonic spectrum, by frozen waves, found no imaginary mode at its own wavevectors."]}, "run_times": {"this_property": ["The learned potential PET-OMAD, relaxation, and quasi-harmonic phonons in supercells (8-atom unit cell): 2.7 min on 4 vCPUs (AMD EPYC).", "The learned potential PET-MAD, relaxation, and quasi-harmonic phonons in supercells (8-atom unit cell): 3.5 min on 4 vCPUs (AMD EPYC).", "The learned potential PET-OMat, relaxation, and quasi-harmonic phonons in supercells (8-atom unit cell): 2.7 min on 4 vCPUs (AMD EPYC).", "r²SCAN single point, 14 runs (8 atoms, 288 k-points): 5 to 7 s each on 4 vCPUs (AMD EPYC), summing to 79 s.", "r²SCAN single point, 172 runs (32 atoms): from 9 s (48 k-points) to 25 s (81 k-points) on 16 vCPUs (AMD EPYC), summing to 42 min.", "Together these used 12 vCPU-hours."]}}